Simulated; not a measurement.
{"formula": "IrZn2Si", "space_group": "P6_3/mmc", "property": "orbital make-up of the electronic states", "method": {"name": "r²SCAN, with Löwdin's projections of the states", "program": "our DFT code", "known_error": "In our tests on 61 crystals, our DFT code and VASP agreed within 0.05 eV on a centre and 1 point on a share nine times in ten, but another choice of orbitals often changes a share by 10 to 60% of itself, and typically moves a centre by 0.1 eV, or by 0.3 for an early metal's d and 0.7 for a metal's p."}, "notes": ["Our DFT code projects the states on free atoms' orbitals, made orthogonal by Löwdin's method, and our own script averages over energy, so counts and shares are approximate.", "A shell's centre is the mean energy of the middle 80% of its filled states, over all its element's atoms, and its marks are the means around their 10% and 90% points. Its count includes its share of the bonds, so a formally empty shell has one too.", "In our tests against measurement (in arXiv:1505.05245 and arXiv:2007.11150), r²SCAN put the d states of Zn and Cd 1.6 to 3.2 eV too high.", "Energies are from the Fermi level, and states are counted down to −12 eV, or −17 for Zn 3d and Si 3p. A shell may have gaps between its marks, so its centre is a mean and needn't be a level. Weight in a distant band can pull a mark far out, and the centre too.", "Densities of states are of both spins, and are converged to about 5%, except beside narrow peaks and in dips. Those at the Fermi level are averaged over about 0.1 eV, so beside a steep edge they take in its tail.", "The rest of the states lies in shells that aren't named, such as most elements' outer s, or in no orbital, as between the atoms. Most metals' empty p shells aren't projected on, so their neighbours' counts and shares take in part of that weight.", "These states are calculated without spin–orbit coupling, which would split Ir 5d."], "structure": {"cell": {"a": 4.048, "c": 8.275}, "sites": [["Ir", "2c", "1/3", "2/3", 0.25], ["Zn", "4f", "1/3", "2/3", 0.5727], ["Si", "2b", 0, 0, 0.25]], "relaxed_in": "r²SCAN", "starting_structure": "a calculated one from the Open Quantum Materials Database"}, "values": {"filled_shells": {"Ir 5d": {"electrons_per_atom": 8.4, "centre_eV": -3.7, "lower_mark_eV": -6.6, "upper_mark_eV": -1.6}, "Zn 3d": {"electrons_per_atom": 10.0, "centre_eV": -7.58, "lower_mark_eV": -8.1, "upper_mark_eV": -6.8}, "Si 3p": {"electrons_per_atom": 3.2, "centre_eV": -4.47, "lower_mark_eV": -8.1, "upper_mark_eV": -0.8}}, "states_at_the_fermi_level_per_eV_per_atom": 0.16, "mean_states_per_eV_per_atom_in_ranges_from_the_fermi_level": {"−1.5 to 0 eV": 0.33, "−0.3 to 0 eV": 0.19, "0 to 0.3 eV": 0.15, "0 to 1.5 eV": 0.14}, "shares_at_the_fermi_level_percent": {"Si 3p": 37, "Ir 5d": 31, "Zn 3d": 2, "the rest": 30}, "states_at_the_fermi_level_per_eV_per_atom_of_its_element": {"Ir 5d": 0.2, "Zn 3d": 0.007, "Si 3p": 0.24}}, "ground_state": {"method": "r²SCAN", "program": "our DFT code", "energy_above_hull_meV_per_atom": 0, "magnetic_order": "none"}, "notes_on_the_results": {"notes": ["Within 1.5 eV of the Fermi level the density of states, per eV and atom and averaged over about 0.1 eV, is highest (0.49) at −0.85 eV. Within 1.5 eV of the Fermi level it is lowest (0.11) at +0.85 eV."]}, "run_times": {"this_property": ["Our DFT code, r²SCAN single point with density of states (8 atoms, 500 k-points, 2,888-point k-mesh for the density of states): 32 s on 4 vCPUs (AMD EPYC)."]}}